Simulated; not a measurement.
{"formula": "SrSnO3", "space_group": "P2_1/m", "property": "spin–orbit splittings at the band edges", "method": {"name": "r²SCAN with spin–orbit coupling", "program": "dft", "known_error": "In our tests on 11 semiconductors with no atom heavier than tellurium, r²SCAN's split-off energies were typically 5% under the measured ones (in Carrier and Wei, arXiv:cond-mat/0403409), while its gaps are usually too narrow, and its spin splittings have had only one test against measurement (Sakano et al., arXiv:1205.3005)."}, "notes": ["The bands, and so the gap, were made self-consistent with spin–orbit coupling, with no atom moved.", "The crystal has an inversion, which with time reversal keeps every level twofold, so no band's spins are split.", "Coordinates of k are in the reciprocal axes of the conventional cell.", "The remaining notes are on the crystal's structure and ground state.", "The gap in r²SCAN is typically 20 to 30% too narrow, by our tests."], "structure": {"cell": {"a": 6.241, "b": 4.105, "c": 6.82, "beta": 107.34}, "sites": [["Sr", "2e", 0.0071, 0.25, 0.2433], ["Sn", "2e", 0.4957, 0.25, 0.6865], ["O", "2e", 0.1807, 0.25, 0.6664], ["O", "2e", 0.4782, 0.25, 0.3768], ["O", "2e", 0.7948, 0.25, 0.8775]], "relaxed_in": "r²SCAN", "starting_structure": "a calculated one from the Open Quantum Materials Database"}, "values": {"r²SCAN_gap_without_the_coupling_eV": 2.84, "r²SCAN_gap_with_the_coupling_eV": 2.84, "valence_top_at": "near k = (0.03, 0.47, −0.01)", "conduction_bottom_at": "Γ", "valence_spin_splitting_meV": 0, "valence_spin_splitting_coefficient_α_eV_Å": 0, "conduction_spin_splitting_meV": 0, "conduction_spin_splitting_coefficient_α_eV_Å": 0}, "measured": ["Measured on SrSnO3 (Pnma): band gap 4.16 eV.", "Measured on SrSnO3 (Pnma): optical gap 3.88 eV (298 K, direct allowed, undoped sample, UV-visible absorption)."], "ground_state": {"method": "r²SCAN", "program": "dft", "energy_above_hull_meV_per_atom": 153, "magnetic_order": "none"}, "notes_on_the_results": {"notes": ["Without the coupling, neither edge is a threefold level that lies clear of the other bands, so no split-off energy is given.", "The remaining notes are on the crystal's structure and ground state.", "The crystal lies 153 meV per atom above another structure of this formula, a measured one (COD 9014162) in space group Pnma."]}, "run_times": {"this_property": ["r²SCAN+SOC single point with band energies (10 atoms, 54 k-points, with a search for the band edges over many further k-points): 9 s on 16 vCPUs (Intel Xeon)."]}}